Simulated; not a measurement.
{"formula": "GeO2", "space_group": "Pna2_1", "property": "lattice thermal conductivity", "of": {"temperature_K": 600}, "method": {"name": "the phonons' Boltzmann equation with three-phonon, four-phonon and isotope scattering, and wave-like tunnelling between branches, on forces from r²SCAN", "program": "The DFT code, phono3py 4.13 and FourPhonon 1.3, with our own scripts for the force constants", "known_error": "In our test of r²SCAN near 300 K on 7 crystals with such strongly damped phonons, it was typically a factor of 1.4 from the measured value, and mostly too low."}, "notes": ["The conductivity is a mean over directions, for the perfect lattice as it is at 0 K, whether or not that survives to this temperature.", "The force constants were fitted to the forces in 118 randomly displaced supercells, with Born charges found by perturbation theory with r²SCAN.", "The strongest bonds set the cubic forces' share, which says little of a loosely held atom.", "The carriers' medians are weighted by the heat that each mode carries, and that of the free path needn't be the product of the other two. These medians follow whichever modes still carry the heat, so more scattering can raise them.", "Branches are counted from the lowest at each wavevector.", "The phonons' mesh has 693 wavevectors, and a listed mode's share of the heat is that of all its equivalent wavevectors together. The modes nearest Γ also stand for the longer waves that the mesh misses, so their shares, and those of the lowest frequencies, depend on the mesh. The four-phonon rates are sampled at random, so the lifetime and share of a mode that is scattered mostly that way can be far off.", "Tunnelling between branches is in the conductivity, and is left out of the shares of the heat and of the medians.", "An element's sites are numbered in the order in which the structure lists them.", "Wavevectors q are in the reciprocal axes of the conventional cell.", "The remaining notes are on the crystal's structure and ground state.", "The gap in r²SCAN is typically 20 to 30% too narrow, by our tests."], "caution": "Some of these results are doubtful; see the notes after them.", "structure": {"cell": {"a": 5.147, "b": 7.116, "c": 5.051}, "sites": [["Ge", "4a", 0.0668, 0.1247, 0], ["O", "4a", 0.0287, 0.08, 0.3379], ["O", "4a", 0.1111, 0.674, 0.4196]], "relaxed_in": "r²SCAN", "starting_structure": "a calculated one from the Alexandria database"}, "values": {"conductivity_W_per_m_K": 2.8, "conductivity_by_axis_W_per_m_K": {"a": 2.3, "b": 3.1, "c": 2.9}, "isotopically_pure_conductivity_W_per_m_K": 2.8, "conductivity_in_100_nm_grains_W_per_m_K": 2.4, "conductivity_by_axis_within_one_100_nm_grain_W_per_m_K": {"a": 2.1, "b": 2.7, "c": 2.3}, "frequency_below_which_heat_is_carried_in_100_nm_grains_cm-1": {"50%": 73, "90%": 218}, "percent_of_heat_by_the_lowest_three_branches_in_100_nm_grains": 53, "lattice_thermal_diffusivity_mm2_per_s": 1.2, "isochoric_heat_capacity_MJ_per_m3_K": 2.39, "heat_carriers": {"median_free_path_nm": 5.8, "median_speed_km_per_s": 2.6, "median_lifetime_ps": 2.2, "percent_of_heat_capacity_that_carries_half_the_heat": 2.9}, "frequency_below_which_heat_is_carried_cm-1": {"50%": 61, "90%": 203}, "percent_of_heat_by_frequency_cm-1": {"0 to 50": 41, "50 to 100": 30, "100 to 150": 12, "150 to 200": 6, "200 to 250": 5, "250 to 300": 2, "over 300": 3}, "percent_of_heat_by_branch": {"1": 17, "2": 18, "3": 25, "4": 9, "5": 7, "6": 5, "7 to 36": 18}, "modes_that_carry_the_most_heat": [{"branch": 3, "at": "q = (0, 0, 1/11)", "equivalent_wavevectors": 2, "frequency_cm-1": 24, "speed_km_per_s": 3.9, "lifetime_ps": 55, "percent_of_heat": 3.7}, {"branch": 2, "at": "q = (0, 1/7, 0)", "equivalent_wavevectors": 2, "frequency_cm-1": 19, "speed_km_per_s": 3.0, "lifetime_ps": 53, "percent_of_heat": 2.5}, {"branch": 2, "at": "q = (0, 0, 1/11)", "equivalent_wavevectors": 2, "frequency_cm-1": 20, "speed_km_per_s": 3.2, "lifetime_ps": 48, "percent_of_heat": 2.2}, {"branch": 3, "at": "q = (0, 1/7, 1/11)", "equivalent_wavevectors": 4, "frequency_cm-1": 38, "speed_km_per_s": 4.2, "lifetime_ps": 15, "percent_of_heat": 2.2}, {"branch": 3, "at": "q = (0, 1/7, 0)", "equivalent_wavevectors": 2, "frequency_cm-1": 23, "speed_km_per_s": 3.3, "lifetime_ps": 32, "percent_of_heat": 1.8}, {"branch": 1, "at": "q = (1/9, 1/7, 1/11)", "equivalent_wavevectors": 8, "frequency_cm-1": 23, "speed_km_per_s": 2.3, "lifetime_ps": 17, "percent_of_heat": 1.4}, {"branch": 1, "at": "q = (1/9, 0, 0)", "equivalent_wavevectors": 2, "frequency_cm-1": 14, "speed_km_per_s": 1.9, "lifetime_ps": 56, "percent_of_heat": 1.2}, {"branch": 1, "at": "q = (0, 1/7, 1/11)", "equivalent_wavevectors": 4, "frequency_cm-1": 19, "speed_km_per_s": 2.2, "lifetime_ps": 27, "percent_of_heat": 1.2}], "heat_capacity_weighted_anharmonic_linewidth_percent_of_frequency": 4.7, "that_linewidth_without_four_phonon_scattering_percent": 2.6, "cubic_forces_at_classical_thermal_displacements_percent_of_harmonic": 21, "four_phonon_percent_of_heat_carrying_phonons_scattering": 52, "tunnelling_percent_of_conductivity": 18}, "ground_state": {"method": "r²SCAN", "program": "dft", "energy_above_hull_meV_per_atom": 73, "magnetic_order": "none"}, "notes_on_the_results": {"notes": ["The conductivity would be 106% higher without four-phonon scattering, and unchanged in the relaxation-time approximation. The rise without four-phonon scattering is more than those collisions' share suggests, partly since it rests on modes with little other scattering, which are sampled coarsely.", "Our own correction for the longest sound waves, which phono3py's mesh samples poorly, gives 8% of the conductivity.", "The grains' walls are taken to scatter every phonon. The conductivity in grains includes 0.49 W/(m K) of tunnelling, which was calculated again with the walls' scattering added to the modes' widths. The values by axis within one grain include tunnelling.", "Tunnelling isn't calculated again for the mean values without four-phonon scattering and with one isotope of each element, but is held at 0.49 W/(m K).", "By the fitted force constants, the lowest optical mode at Γ is 87 cm⁻¹, moving the atoms mostly along c, with 72% of its kinetic energy on Ge and 28% on O (22% on O1); and the lowest mode of the waves that double the cell, at q = (1/2, 1/2, 0), is 38 cm⁻¹, moving the atoms mostly along c, with 61% of its kinetic energy on Ge and 39% on O (22% on O1 and 17% on O2). Under 40 cm⁻¹ the fit can be off by tens of cm⁻¹, and can hide a weak instability. A mode can be low because its atoms are heavy, so these shares needn't show which atom is held most loosely.", "At 600 K its phonons are strongly damped. Heat then also shifts their frequencies, which is left out, and can change the value by a third or more.", "A separate calculation of its harmonic spectrum, by frozen waves, found no imaginary mode at its own wavevectors.", "The remaining notes are on the crystal's structure and ground state.", "The crystal lies 73 meV per atom above another structure of this formula, one from the Materials Project in space group P4_2/mnm."]}, "run_times": {"this_property": ["Drawing of randomly displaced supercells: 2 s on 4 vCPUs (AMD EPYC).", "r²SCAN single point, 56 runs: from 9 s (36 atoms, 6 k-points) to 34 s (60 atoms, 4 k-points) on 4 vCPUs (AMD EPYC), summing to 16 min.", "r²SCAN single point, 66 runs: from 6 s (48 atoms, 2×2×2 k-mesh) to 15 s (60 atoms, 2×2×2 k-mesh) on 16 vCPUs, summing to 10 min.", "r²SCAN DFPT permittivity and Born charges with their ground state (12 atoms, 72 k-points, further k-points of its own for the field's response): 13 s on 16 vCPUs (AMD EPYC).", "phono3py and FourPhonon, phonon Boltzmann transport with three-phonon scattering and randomly sampled four-phonon processes, after a fit of force constants to given forces (12 atoms, 693 three-phonon q-points): 4.3 min on 16 vCPUs (AMD EPYC).", "Together these used 5.0 vCPU-hours."]}}